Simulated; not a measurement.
{"formula": "Ca4AuSn8", "space_group": "Pmm2", "property": "plasma frequency and Fermi velocity", "method": {"name": "r²SCAN", "program": "The DFT code and BoltzTraP2 26.3.1", "known_error": "In our tests on 28 metals, its plasma frequencies missed the measured ones by 13% in the median and were mostly too high, most of all in the magnets Fe and FeSn, at 1.7 and 2.6 times the measured."}, "notes": ["BoltzTraP2 interpolated the bands from 1848 irreducible k-points. The sums over the Fermi surface are at 300 K, without spin–orbit coupling. The plasma frequency is Drude's, unscreened. All electrons are taken to have one mean free path λ, which isn't calculated. Correlations that make electrons heavier are left out.", "The remaining notes are on the crystal's structure and ground state.", "r²SCAN puts grey tin, the reference for Sn, about 0.1 eV per atom too far below white tin, the metal (against the real difference in Mehl et al., arXiv:2010.07168). So a metal's formation energy can be about 0.1 eV too high for each Sn atom, as our fit to measured intermetallics also finds, with a wide scatter. That changes its energy above the hull only where elemental Sn is a competing phase."], "structure": {"cell": {"a": 4.437, "b": 4.564, "c": 17.742}, "sites": [["Ca", "1a", 0, 0, 0], ["Ca", "1b", 0, 0.5, 0.4781], ["Ca", "1c", 0.5, 0, 0.1926], ["Ca", "1d", 0.5, 0.5, 0.6916], ["Au", "1a", 0, 0, 0.7575], ["Sn", "1a", 0, 0, 0.3332], ["Sn", "1a", 0, 0, 0.6082], ["Sn", "1b", 0, 0.5, 0.1578], ["Sn", "1b", 0, 0.5, 0.8551], ["Sn", "1c", 0.5, 0, 0.5005], ["Sn", "1c", 0.5, 0, 0.8569], ["Sn", "1d", 0.5, 0.5, 0.0506], ["Sn", "1d", 0.5, 0.5, 0.3389]], "relaxed_in": "r²SCAN", "starting_structure": "a calculated one from the Alexandria database"}, "values": {"plasma_frequency_eV": 4.25, "rms_fermi_velocity_1e5_m_per_s": 6.52, "resistivity_times_mean_free_path_1e-16_ohm_m2": 19.3, "lowest_plasma_frequency_eV": 2.6, "highest_plasma_frequency_eV": 4.89, "resistivity_times_mean_free_path_along_best_axis_1e-16_ohm_m2": 14.8, "resistivity_times_mean_free_path_along_worst_axis_1e-16_ohm_m2": 45.1}, "ground_state": {"method": "r²SCAN", "program": "dft", "energy_above_hull_meV_per_atom": 117, "magnetic_order": "none"}, "notes_on_the_results": {"notes": ["The plasma frequency is 4.89 eV along b, 4.85 along a and 2.60 along c, with a root mean square of 4.25. On their own k-mesh, these sums have 0.45 states per eV and atom at the Fermi level.", "The resistivity times λ is 14.8 × 10⁻¹⁶ Ω m² along a, 15.1 along b and 45.1 along c, with a harmonic mean of 19.3."]}, "run_times": {"this_property": ["r²SCAN single point with band energies, 10 runs (13 atoms, 140 k-points): from 30 s (bands at 56 k-points) to 94 s (bands at 320 k-points) on 16 vCPUs, summing to 11 min.", "BoltzTraP2, band interpolation and Boltzmann transport, 5 runs (13 atoms, 8 bands): from 4 s (56 irreducible k-points) to 20 s (1,848 irreducible k-points) on 4 vCPUs (Intel Xeon), summing to 41 s.", "Together these used 2.9 vCPU-hours."]}}